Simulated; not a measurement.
{"fragment": "CH2C", "formula": "C2H2", "face": "γ-TiAl(110)", "about": "Part of a network of reactions for the thermal atomic layer deposition of TiAl on itself. The slab was cut from the crystal at rev-vdW-DF2's lattice (a = 2.808, c = 4.064 Å), and is 8.4 Å thick, with its lowest 57% of atoms held and Al outermost. Its indices are those of the usual four-atom cell, whose a is √2 times that one. In rev-vdW-DF2 it had the lowest surface energy, by only 1 to 3%, of 8 endings of 5 low-index faces that aren't polar, each in its smallest cell, at chemical potentials midway between those of the film's equilibria with its two neighbouring solids. In rev-vdW-DF2's tests of this slab with Cl, CO and an adatom, a finer k-mesh than the energies' moved an energy of adsorption by up to 0.02 eV (1.3%), a wider cell (where the site was the same) by 0.02 eV (1.4%), and more held layers by 0.09 eV (6.0%), where the percentages are of those energies' mean size. The film is taken to be this form of the crystal, though it may grow in another, or be amorphous. The clean slab has no moment in rev-vdW-DF2, but r²SCAN+rVV10 has a magnetic state that is 5 meV an atom lower, which isn't used.", "method": "Plane-wave PAW DFT. rev-vdW-DF2 made the structures and vibrations, from starts that learned potentials proposed, and r²SCAN+rVV10, optB88-vdW and RPBE are single points on those structures. optB88-vdW is close kin to rev-vdW-DF2, so their agreement shows little, and RPBE has no dispersion, so it binds large fragments too weakly. A star marks what is adsorbed. Each fragment is alone in its cell on a clean face, where a film that grows is crowded and rough. Energies are electronic, with no zero-point energy unless they say so. The slab is Al48Ti36, with its lowest 48 atoms held, in a cell of 1.37 nm² by 25 Å, with a dipole correction. Its k-mesh is 2×2 shifted for structures and 3×3 for energies, which are extrapolated from a Gaussian smearing of 0.2 eV. Each energy had a search for lower electronic states. rev-vdW-DF2's also tested for a magnet, and the other methods have spin only where it found one. Free molecules and solids were relaxed in rev-vdW-DF2 too, in cells and meshes of their own, and each method has one cutoff for them and the slab. Atoms count as bonded within 1.22 times the sum of their covalent radii plus 0.1 Å, and hollows of different stacking aren't told apart. Wavenumbers are with the slab held still, so by the reduced mass the stretch of a bond to one of its atoms is too low, by up to about half where that atom is much the lighter.", "search": "The learned potential PET-MAD relaxed 40 starts, which were made by docking it at random sites. It then tried 16 changes to the lowest. Another learned potential relaxed 96 more starts. DFT relaxed 4 of the proposed structures.", "known_errors": ["Against 9 binding energies of H, O and small molecules on Ru, Rh and Ir, derived from measurements, the mean absolute error was 0.33 eV (29% of the mean size) in rev-vdW-DF2, 0.49 (43%) in r²SCAN+rVV10, 0.33 (29%) in optB88-vdW and 0.29 (25%) in RPBE. In rev-vdW-DF2, all of them were too strong. RPBE's error is mostly that of NH₃ and two alkanes, which it binds too weakly or not at all. In rev-vdW-DF2, 7 differences between them of over 0.2 eV (0.61 on average) were 25% off, and 100% had the right sign. So rev-vdW-DF2 missed our pass mark (0.2 eV and 25%, with differences under 50% off and 85% right in sign). Trends between faces are barely tested. No measured case had a halogen, a precursor or a large ligand, or was on Mo or a compound.", "A random 75 early fragments were searched again, about three times as hard and from another seed. In rev-vdW-DF2 that found a state over 0.1 eV lower (3% of a mean formation energy) in 6 of them, by at most 0.8 eV. The larger ones among them had had about 50 to 65 starts on PET-MAD, where later ones have 112."], "formation_energy_eV": {"reaction": "2 CH4(g) → CH2C* + 3 H2(g)", "rev-vdW-DF2": 2.02, "r²SCAN+rVV10": 2.27, "optB88-vdW": 1.98, "RPBE": 2.71, "range": "0.73 eV, 33% of their mean size (0.29 eV without RPBE)", "signs": "agree"}, "in_rev-vdW-DF2": {"bonded": "C to 2 Al and 2 Ti; C to 1 Al", "bonds_to_the_slab_Å": {"C1–Al(s)": [2.1, 2.11], "C1–Ti(s)": [2.11, 2.11], "C2–Al(s)": [2.08]}, "own_bonds_Å": {"C1–C2": 1.47, "C2–H3": 1.1, "C2–H4": 1.1}, "bader_charge_e": -2.1, "bader_charges_e": {"C1": -1.63, "C2": -0.48, "H3": 0.01, "H4": 0.01}, "work_function_eV": {"clean": 4.29, "with_it": 4.28}, "d_band_centre_of_the_bonded_atoms_when_clean_eV": 1.13, "largest_move_of_a_slab_atom_Å": 0.28, "poses_and_their_eV_above_it_on_the_structures_mesh": [["C to 2 Al and 2 Ti; C to 1 Al", 0.0], ["C to 2 Al and 2 Ti; C to 1 Ti", 0.22]], "structure_Å": "C1 0.00 0.00 0.30; C2 -0.57 0.00 1.65; H3 -0.49 0.91 2.26; H4 -0.49 -0.92 2.25; Ti(s) 0.04 -1.37 -1.30; Ti(s) 0.03 1.38 -1.29; Al(s) 2.09 0.00 0.06; Al(s) -2.11 0.00 0.25"}, "run_times": ["a search for a fragment's poses with the learned potential PET-MAD (88 atoms): 255 s on 16 vCPUs (Intel Xeon).", "relaxations with a learned potential, and not DFT (88 atoms): 9 s on one shared H100.", "rev-vdW-DF2 relaxation of a slab, 5 runs (84 to 88 atoms): 24 to 131 s each on 16 vCPUs (AMD EPYC, Intel Xeon).", "rev-vdW-DF2 single point on a slab, with a search for lower electronic states, 3 runs (84 to 88 atoms): 22 to 413 s each on 16 vCPUs (AMD EPYC, Intel Xeon).", "r²SCAN+rVV10 single point on a slab, with a search for lower electronic states, 2 runs (84 to 88 atoms): 85 to 214 s each on 16 vCPUs (AMD EPYC, Intel Xeon).", "optB88-vdW single point on a slab, with a search for lower electronic states, 2 runs (84 to 88 atoms): 35 to 146 s each on 16 vCPUs (AMD EPYC, Intel Xeon).", "RPBE single point on a slab, with a search for lower electronic states, 2 runs (84 to 88 atoms): 26 to 42 s each on 16 vCPUs (AMD EPYC).", "rev-vdW-DF2 force constants of an adsorbate by finite differences in the DFT code (88 atoms): 303 s on 16 vCPUs (AMD EPYC)."]}